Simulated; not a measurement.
{"material": "amorphous SiO₂/largely crystalline HfO₂ with an oxide layer of 75% Lu and 25% Zr", "family": "dipole layers between amorphous silica and largely crystalline hafnia", "design": {"dopant": "Lu", "codopant": "Zr", "share": 25}, "added_cations_1e14_per_cm2": {"Lu": 5.44, "Zr": 1.81}, "method": "Learned potentials made this structure. NEP89 quenched the two films, and PET-MAD relaxed them, and then, with every mass set to 25 u, melted the middle of the stack at 5000 K, held it at 3200 K for 4.5 ps, cooled it to 1400 K in 9 ps and then to 100 K, and relaxed it. r²SCAN at 500 eV (PAW, Γ point, dipole correction) then relaxed it for up to 12 steps, towards 0.12 eV/Å. Atoms tagged 0 stayed where the potentials put them, and those tagged 2 moved as one body. The undoped stacks' and crystalline oxides' values were calculated beforehand in the DFT code, with the same PAW files. A threshold shift is the vacuum step of a blank, which is the same stack with a layer of HfO₂, less this stack's.", "check_against_measurements": "This method missed its check: for six elements, differences between mean shifts were 0.32 V off, where 0.25 was allowed and predicting no change gives 0.44. That supports a large change's direction, and not its size. The other quantities are unchecked. No measured shift was compared for Lu. No measured shift was compared for Zr.", "limits": "There is no silicon channel, gate metal or fixed charge, and the layer was put at the interface by hand. The potentials have no explicit long-range electrostatics. PET-MAD's energies favour large dipoles more than r²SCAN's do, so it probably exaggerates differences between layers. The slab's free faces can set its gap. The melt's height is fixed by an assumed volume for each oxide, which the added thickness mostly repeats.", "note": "This is one small glass. Its step scatters from glass to glass by 0.6 to 1.2 V, depending on the layer, so only the mean of many is a prediction. A state's shares are as the DFT code divides it among the atoms, and another division would give other shares.", "zero_of_the_shifts": "The blank only adds HfO₂ to HfO₂, which should shift nothing, yet its vacuum step lies 0.26 ± 0.05 V from that of the stack with no layer, for an unknown cause. So the zero of these shifts is unsure by about that much, and those from the blank were mostly more negative than the measured ones. This layer's mean shift is negative from the blank and positive from the stack with no layer, so the calculation doesn't show which way it moves a threshold.", "threshold_shift_of_all_cells_V": {"mean": -0.255, "standard_error": 0.071, "cells": 127, "mean_from_the_stack_with_no_layer": 0.009}, "r2SCAN": {"vacuum_step_hafnia_less_silica_eV": -2.083, "slab_gap_eV": 3.158, "highest_filled_state_shares": {"O": 0.93, "Si": 0.07, "Hf": 0.0, "Lu": 0.0, "Zr": 0.0}, "lowest_empty_state_shares": {"O": 0.41, "Si": 0.0, "Hf": 0.3, "Lu": 0.03, "Zr": 0.25}, "threshold_shift_V": 1.115, "largest_force_left_eV_per_angstrom": 0.09, "dopants": {"Lu": {"effective_coordination_number": 4.83, "oxygen_bond_angstrom": 2.191, "share_of_its_oxygens_on_Si": 0.43, "share_of_its_oxygens_on_Hf": 0.52}, "Zr": {"effective_coordination_number": 5.77, "oxygen_bond_angstrom": 2.105, "share_of_its_oxygens_on_Si": 0.0, "share_of_its_oxygens_on_Hf": 0.92}}, "Si_O_Si_bridges": 42, "oxygens_on_one_Si": 11, "O_O_bonds": 0}, "structure_from_the_learned_potentials": {"cell_angstrom": [10.5, 10.5, 29.0], "elements": "O O O Si O O Si O O Si Si Si O O Si Si O Si O Si O Si Si Si O O Si O Si O O O Si Si O O Si O O Si O O Si O O O O O O O O O O Si O Si Si O O Si O O O O O O O O Si O O O O Hf Hf O O O O O O O O Hf Hf O O Hf O O O Hf O O O O Hf Hf O O O O Hf O Hf O O O Hf O Hf Hf O O O O O Hf Hf Hf O O O Hf Hf O O Hf O Hf O O O Hf O Hf O O O O Hf O Hf O Lu O Zr O Lu Lu Zr Lu O O O O O O Lu O O O O Lu O", "tags": "011011110011110001000010000011011101011110111101000011001110011110001010212112212221211212111111112222111222212212111221122122111222221121122211111111111111111111111", "positions_angstrom": [[9.99, 1.163, 5.273], [6.669, 0.932, 10.838], [4.616, 0.044, 15.132], [6.334, 0.602, 7.063], [2.271, 10.47, 7.304], [7.807, 4.649, 13.088], [9.288, 5.065, 13.607], [0.465, 9.695, 11.383], [8.33, 4.993, 7.766], [7.31, 4.896, 9.03], [10.39, 1.689, 9.167], [4.29, 8.943, 9.612], [7.746, 9.036, 10.331], [1.662, 3.005, 11.818], [10.016, 8.405, 7.654], [2.273, 7.023, 6.883], [2.165, 5.665, 5.985], [6.834, 7.7, 10.47], [5.89, 4.426, 8.349], [10.462, 2.546, 6.062], [2.137, 4.033, 8.055], [7.879, 7.685, 5.84], [4.184, 4.344, 11.674], [8.198, 4.75, 6.149], [9.816, 9.944, 7.153], [5.176, 10.099, 6.511], [4.969, 8.501, 6.733], [7.59, 0.715, 6.045], [7.059, 5.293, 11.812], [6.958, 6.533, 9.339], [8.616, 7.689, 7.277], [5.477, 5.291, 11.934], [0.555, 3.943, 11.116], [1.004, 8.425, 10.578], [2.608, 6.528, 8.408], [7.61, 4.377, 10.525], [9.007, 10.452, 5.828], [10.333, 4.689, 12.395], [3.606, 4.777, 10.21], [7.663, 0.097, 9.87], [4.542, 0.562, 12.537], [3.49, 7.952, 6.289], [3.752, 0.72, 13.974], [10.482, 8.23, 9.26], [9.143, 0.737, 9.614], [4.838, 2.86, 11.546], [8.546, 9.016, 5.076], [9.587, 3.951, 14.794], [6.987, 0.029, 8.428], [0.841, 7.789, 6.932], [8.214, 6.169, 5.306], [1.482, 3.083, 5.702], [5.264, 8.289, 10.74], [5.752, 1.586, 12.037], [6.249, 7.796, 5.995], [5.566, 3.624, 6.95], [2.39, 5.135, 9.22], [7.427, 6.88, 11.76], [1.38, 1.013, 9.627], [2.477, 4.132, 6.47], [10.492, 2.224, 7.645], [2.123, 9.384, 16.319], [4.082, 0.079, 9.421], [2.514, 8.942, 9.726], [9.4, 6.466, 14.35], [5.664, 2.043, 7.263], [4.088, 3.887, 6.322], [4.992, 8.235, 8.322], [2.507, 0.064, 8.803], [6.736, 4.058, 5.902], [1.049, 5.109, 10.127], [9.41, 3.754, 5.719], [3.616, 0.403, 21.91], [6.313, 9.004, 18.662], [2.204, 5.66, 22.395], [2.418, 9.054, 20.168], [5.328, 4.057, 18.148], [8.824, 2.161, 23.874], [8.826, 9.157, 23.876], [2.509, 5.695, 20.324], [1.088, 0.41, 22.11], [6.34, 3.912, 22.11], [0.766, 9.161, 23.922], [3.989, 3.77, 19.757], [10.12, 0.41, 23.502], [1.447, 5.468, 15.041], [10.498, 7.107, 17.893], [2.204, 9.16, 22.395], [2.579, 4.011, 18.298], [8.825, 5.662, 23.877], [10.195, 9.214, 19.627], [1.334, 2.367, 18.266], [7.606, 0.215, 18.378], [7.781, 2.212, 20.188], [7.741, 5.652, 20.282], [7.72, 7.374, 18.351], [3.838, 7.41, 19.839], [3.678, 0.298, 19.723], [8.868, 7.404, 21.917], [3.574, 9.158, 23.868], [8.868, 0.406, 21.919], [0.766, 2.161, 23.923], [1.235, 9.032, 18.172], [5.007, 9.088, 20.225], [1.323, 5.678, 18.742], [6.34, 0.412, 22.109], [3.615, 3.907, 21.912], [1.087, 3.91, 22.107], [4.868, 7.41, 23.497], [10.283, 5.696, 20.087], [7.456, 9.161, 22.402], [2.202, 2.161, 22.394], [4.956, 1.934, 19.551], [6.014, 2.16, 23.923], [2.496, 7.335, 18.256], [4.572, 10.063, 18.009], [0.077, 4.183, 17.996], [4.867, 0.409, 23.495], [10.12, 3.91, 23.501], [8.982, 0.372, 19.864], [10.173, 1.993, 19.38], [1.089, 7.409, 22.109], [6.341, 7.412, 22.112], [0.766, 0.255, 15.327], [4.868, 3.91, 23.496], [6.014, 5.66, 23.924], [6.489, 9.078, 16.515], [6.41, 5.68, 18.703], [5.006, 5.628, 20.135], [7.454, 2.161, 22.402], [3.573, 2.158, 23.865], [3.575, 5.661, 23.866], [0.768, 5.659, 23.921], [10.12, 7.409, 23.501], [2.006, 0.445, 18.485], [9.126, 7.413, 19.766], [3.617, 7.406, 21.91], [5.168, 7.317, 18.19], [7.74, 9.103, 20.305], [8.865, 3.908, 21.919], [7.455, 5.661, 22.404], [6.014, 9.162, 23.923], [4.241, 8.944, 16.15], [7.867, 4.162, 18.192], [8.542, 2.056, 14.275], [10.164, 2.918, 10.22], [8.147, 10.215, 16.353], [1.114, 1.94, 16.291], [6.643, 2.329, 18.178], [2.46, 6.701, 13.54], [9.132, 3.931, 19.71], [1.659, 3.462, 14.084], [7.62, 1.632, 16.191], [3.174, 4.806, 12.876], [2.301, 10.401, 13.794], [3.82, 7.637, 14.797], [2.486, 2.239, 20.207], [0.306, 1.663, 13.707], [10.192, 5.668, 16.11], [9.246, 0.01, 14.711], [1.577, 7.367, 11.647], [3.31, 2.229, 14.248], [10.152, 9.974, 17.034], [1.409, 0.855, 12.065], [6.802, 1.908, 13.195]]}, "structure_after_r2SCAN": {"cell_angstrom": [10.5, 10.5, 29.0], "elements": "O O O Si O O Si O O Si Si Si O O Si Si O Si O Si O Si Si Si O O Si O Si O O O Si Si O O Si O O Si O O Si O O O O O O O O O O Si O Si Si O O Si O O O O O O O O Si O O O O Hf Hf O O O O O O O O Hf Hf O O Hf O O O Hf O O O O Hf Hf O O O O Hf O Hf O O O Hf O Hf Hf O O O O O Hf Hf Hf O O O Hf Hf O O Hf O Hf O O O Hf O Hf O O O O Hf O Hf O Lu O Zr O Lu Lu Zr Lu O O O O O O Lu O O O O Lu O", "tags": "011011110011110001000010000011011101011110111101000011001110011110001010212112212221211212111111112222111222212212111221122122111222221121122211111111111111111111111", "positions_angstrom": [[9.99, 1.163, 5.273], [6.885, 1.085, 10.703], [4.941, -0.258, 14.829], [6.334, 0.602, 7.063], [2.252, 10.373, 7.258], [7.694, 4.68, 13.108], [9.239, 4.85, 13.532], [0.572, 9.678, 11.378], [8.33, 4.993, 7.766], [7.31, 4.896, 9.03], [10.436, 1.662, 9.14], [4.318, 8.953, 9.609], [7.777, 9.045, 10.321], [1.584, 2.977, 11.805], [10.016, 8.405, 7.654], [2.273, 7.023, 6.883], [2.165, 5.665, 5.985], [6.855, 7.715, 10.462], [5.89, 4.426, 8.349], [10.462, 2.546, 6.062], [2.137, 4.033, 8.055], [7.879, 7.685, 5.84], [4.254, 4.313, 11.622], [8.198, 4.75, 6.149], [9.816, 9.944, 7.153], [5.176, 10.099, 6.511], [4.969, 8.501, 6.733], [7.59, 0.715, 6.045], [7.051, 5.34, 11.797], [6.962, 6.54, 9.339], [8.616, 7.689, 7.277], [5.459, 5.365, 11.836], [0.506, 3.923, 11.064], [1.044, 8.375, 10.577], [2.608, 6.528, 8.408], [7.622, 4.401, 10.53], [9.007, 10.452, 5.828], [10.173, 4.711, 12.216], [3.598, 4.704, 10.187], [7.762, 0.084, 9.808], [4.833, 0.446, 12.276], [3.49, 7.952, 6.289], [4.057, 0.468, 13.712], [10.505, 8.224, 9.264], [9.266, 0.629, 9.552], [4.988, 2.866, 11.52], [8.546, 9.016, 5.076], [9.619, 3.556, 14.504], [6.987, 0.029, 8.428], [0.841, 7.789, 6.932], [8.214, 6.169, 5.306], [1.482, 3.083, 5.702], [5.297, 8.32, 10.734], [5.959, 1.606, 11.928], [6.249, 7.796, 5.995], [5.566, 3.624, 6.95], [2.39, 5.128, 9.212], [7.442, 6.92, 11.765], [1.455, 1.028, 9.557], [2.477, 4.132, 6.47], [10.492, 2.224, 7.645], [2.486, 8.772, 15.852], [4.096, 0.086, 9.375], [2.559, 8.93, 9.746], [9.482, 6.124, 14.466], [5.664, 2.043, 7.263], [4.088, 3.887, 6.322], [4.992, 8.235, 8.322], [2.537, 0.025, 8.737], [6.736, 4.058, 5.902], [1.043, 5.09, 10.099], [9.41, 3.754, 5.719], [4.163, -0.312, 21.46], [6.811, 8.289, 18.207], [2.75, 4.944, 21.944], [2.946, 8.348, 19.741], [5.887, 3.366, 17.746], [9.371, 1.446, 23.424], [9.373, 8.442, 23.425], [3.037, 4.995, 19.841], [1.635, -0.305, 21.659], [6.886, 3.196, 21.66], [1.314, 8.446, 23.471], [4.529, 3.077, 19.313], [10.667, -0.306, 23.052], [1.552, 5.035, 15.149], [10.982, 6.502, 17.602], [2.752, 8.444, 21.945], [3.129, 3.307, 17.854], [9.372, 4.946, 23.427], [10.721, 8.565, 19.217], [1.848, 1.684, 17.922], [8.075, -0.501, 17.942], [8.289, 1.544, 19.714], [8.289, 4.946, 19.84], [8.287, 6.655, 17.854], [4.359, 6.722, 19.391], [4.182, -0.397, 19.296], [9.415, 6.689, 21.467], [4.121, 8.442, 23.418], [9.415, -0.31, 21.468], [1.313, 1.446, 23.472], [1.732, 8.364, 17.73], [5.545, 8.4, 19.788], [1.901, 5.001, 18.226], [6.887, -0.303, 21.659], [4.162, 3.192, 21.461], [1.634, 3.194, 21.656], [5.415, 6.694, 23.046], [10.842, 5.004, 19.63], [8.003, 8.446, 21.952], [2.75, 1.446, 21.944], [5.461, 1.213, 19.059], [6.561, 1.445, 23.473], [3.023, 6.682, 17.788], [4.983, 9.282, 17.593], [0.595, 3.466, 17.648], [5.414, -0.306, 23.045], [10.667, 3.194, 23.05], [9.483, -0.329, 19.403], [10.696, 1.294, 19.025], [1.636, 6.694, 21.658], [6.888, 6.696, 21.661], [1.12, -0.275, 14.946], [5.415, 3.194, 23.045], [6.562, 4.944, 23.473], [6.879, 8.449, 16.04], [6.937, 4.989, 18.293], [5.541, 4.915, 19.729], [8.002, 1.446, 21.951], [4.12, 1.443, 23.415], [4.122, 4.946, 23.416], [1.315, 4.944, 23.471], [10.667, 6.694, 23.05], [2.504, -0.244, 18.078], [9.676, 6.738, 19.329], [4.164, 6.69, 21.46], [5.722, 6.587, 17.815], [8.26, 8.375, 19.844], [9.412, 3.193, 21.468], [8.002, 4.945, 21.953], [6.561, 8.447, 23.472], [4.712, 8.509, 15.658], [8.478, 3.583, 17.665], [8.869, 1.568, 13.964], [10.141, 2.887, 10.163], [8.603, 9.525, 15.894], [1.544, 1.337, 15.986], [7.185, 1.658, 17.742], [2.445, 6.461, 13.554], [9.683, 3.261, 19.281], [1.881, 3.144, 14.06], [8.081, 0.971, 15.839], [3.228, 4.622, 12.854], [2.66, 10.096, 13.475], [4.181, 7.195, 14.365], [3.03, 1.539, 19.788], [0.613, 1.327, 13.564], [10.138, 5.041, 16.134], [9.63, -0.552, 14.27], [1.597, 7.29, 11.635], [3.58, 1.959, 14.014], [10.56, 9.351, 16.635], [1.732, 0.776, 11.849], [7.002, 1.824, 13.116]]}, "run_times": ["melt and quench of 2 cells with the learned potential PET-MAD, 64 runs (165 atoms): 2,137 to 4,841 s each on 4 vCPUs (AMD EPYC, Intel Xeon).", "r²SCAN relaxation, 127 runs (165 atoms): 140 to 736 s each on 16 vCPUs (AMD EPYC, Intel Xeon).", "HSE06 single point, 4 runs (165 atoms): 404 to 910 s each on 16 vCPUs (AMD EPYC, Intel Xeon)."]}